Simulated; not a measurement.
{"film": "amorphous Zr₂Al₂O₇", "guest": "Ge", "charge": "+2", "method": "Plane-wave PAW DFT in our DFT code, at Γ, in fixed periodic cells with one added atom of the guest. Many starts were proposed by a learned potential, and r²SCAN found every structure here, with a cutoff of 330 eV, coarse grids and a held total spin. Energies are single points at those structures, with a free spin and the program's search for lower electronic states, in r²SCAN, r²SCAN+rVV10 and PBEsol at 570 eV, and in HSE06 and DD-PBE0 at 510 eV. (The cutoffs are smooth, and the program's warnings quote their upper ends, 10% higher.) Another method may prefer another site, spin or path than r²SCAN's. DD-PBE0 is PBE0 with 1/ε∞ of exact exchange, here 0.26. A full shell with a wide gap was tested for a magnetic state only in r²SCAN. There is no spin–orbit coupling, and no thermal or zero-point term. A cell's highest filled and lowest empty Kohn–Sham levels are given where they lie at the guest, shifted for its images, which can put them outside the gap.", "cells": "The film is modelled by 6 periodic cells, with no surface, which were chosen from 8 for a low energy and a wide gap. First the learned potential PET-MAD-S 1.6 quenched them from the melt at a median rate of about 60 K/ps, with springs to keep hot anions from pairing. r²SCAN, in an earlier build of our DFT code, then aged each by keeping whichever of over 100 local disturbances lowered it, and r²SCAN+rVV10 relaxed it to zero stress. This record uses 2 of them.", "check_against_measurements": "This film and charge haven't been checked. In the method's main check, which it missed, singly charged ions' barriers in SiO₂ and As₂Se₃ were about a quarter too low. Six looser comparisons were from 56% too low to 31% too high, and four disputed or doubtful measurements were missed by factors of 2 to 9.", "known_errors": "Cells' barriers scatter by a median 21% of their mean. A missed chain leaves a barrier too high, and a missed site too low. Searched twice as hard from another seed, 11 barriers under 2.8 eV moved by a mean of 7% (37% at worst). Higher ones are usually too high: 11 moved by a mean of 12% (39% at worst), mostly downwards. The RPA, at r²SCAN's structures, differed from 113 full shells' barriers by a mean of 4%, and VASP's r²SCAN from 14 barriers by 1%. In cells four times as large, 9 barriers at charge +1 moved by a mean of 1.4%, and 3 other saddles weren't found again. Real films have rarer and deeper traps, and other defects, than a few small cells do.", "film_alone": {"atoms_in_a_cell": {"Al": 20, "O": 70, "Zr": 20}, "density_g_per_cm3": 4.74, "r²SCAN_permittivity_at_Γ_as_a_median_of_three_cells": {"static": 15.85, "optical": 3.91}, "gap_at_Γ_eV": {"r²SCAN": 4.27, "r²SCAN+rVV10": 4.26, "PBEsol": 3.74, "HSE06": 5.4, "DD-PBE0": 6.26}}, "definitions": "A cell's barrier is the highest top on the lowest chain of hops found that takes the guest from its lowest site to a site at least 10 Å away, and counts from the lowest site. The search, in r²SCAN, pulled the guest from the low sites in many directions, ran elastic bands between some of them, converged the saddles that mattered, and relaxed to both sides of each. The other methods were run only at the first site and r²SCAN's one or two highest tops, so they can miss their own highest. It's that atom's own barrier, with no field and no other defect. The charge is the whole cell's, and the barrier has no correction for its images. The film's strain energy is that of its atoms as they stand, with the guest taken away, over the untouched film. Its lasting change compares the last site with the first, each emptied and relaxed. Two of the film's atoms count as bonded up to 0.33 Å over their covalent radii's sum, unless both are Si, Ge, B or P and they share two or more N, O or C neighbours. A bond is listed as broken or made only if their distance also changes by over 0.5 Å, and a metal's contacts with metals, Si or Ge aren't listed.", "this_charge's_mean_energy_over_the_stablest_at_mid-gap_eV": {"r²SCAN": 0.0, "HSE06": 0.05}, "methods_spread_percent_of_r²SCAN's": 5, "methods_agree_on_the_cells'_order": true, "rates": {"about": "log₁₀ of the rate a second of such a move, from each method's mean barrier, with an assumed prefactor of 10¹³ a second, no field, and the film and the charge unchanged. An error of 0.2 eV is 1.5 powers of ten at 400 °C.", "100 °C": {"r²SCAN": -28.1, "r²SCAN+rVV10": -28.6, "PBEsol": -26.8, "HSE06": -26.6, "DD-PBE0": -26.7, "r²SCAN's_slowest_and_fastest_cells": [-30.8, -25.4]}, "400 °C": {"r²SCAN": -9.8, "r²SCAN+rVV10": -10.1, "PBEsol": -9.1, "HSE06": -8.9, "DD-PBE0": -9.0, "r²SCAN's_slowest_and_fastest_cells": [-11.3, -8.3]}}, "by_cell": {"cell 1": {"search": "10 paths that a learned potential proposed, 395 pulls and 16 bands met 198 sites and 66 converged saddles, in 16,478 force calls, of which the last 5,359 gained little or nothing.", "r²SCAN": {"lowest_site": {"film's_bonds_changed": {"broken": {"Zr–O": 6}, "made": {"Al–O": 2, "Zr–O": 6}}, "neighbours_Å": "O 1.87, O 1.94, O 1.96", "guest's_Bader_charge_e": 1.32, "cell's_moment_μB": 0, "highest_filled_level": {"over_the_film's_valence_edge_eV": 0.55, "share_on_the_guest": 0.39}, "film's_strain_energy_eV": 3.97, "atoms_within_3.6_Å_of_the_guest_xyz": "O -0.76 1.67 -0.37; O 1.44 0.54 1.19; O -1.20 -0.03 1.55; Al 2.43 -0.88 0.59; O -2.50 -0.67 -0.60; O 1.45 -2.23 0.93; O 2.74 -0.79 -1.15; Zr -2.86 1.21 0.19; O 1.13 1.36 -2.59; Zr -2.31 -1.88 1.04; Zr -0.83 1.73 -2.54; O 0.42 -2.46 -2.08; Zr 0.07 0.49 3.32; Al 2.00 2.32 1.51; O -0.92 -3.23 0.88; O 1.41 3.28 0.15"}, "highest_top": {"distance_from_the_lowest_site_Å": 6.8, "film's_bonds_changed_since_then": {"broken": {"Al–O": 4, "Zr–O": 6}, "made": {"Zr–O": 8}}, "neighbours_Å": "O 1.84, O 1.88, O 1.90, Al 2.62", "guest's_Bader_charge_e": 1.22, "cell's_moment_μB": 0, "highest_filled_level": {"over_the_film's_valence_edge_eV": 0.95, "share_on_the_guest": 0.32}, "film's_strain_energy_eV": 4.28}, "hops": [{"top_eV": 1.19, "neighbours_at_the_top_Å": "O 1.80, O 1.94, Zr 3.33", "next_site_eV": 0.4, "neighbours_there_Å": "O 1.88, O 1.92, O 2.05, Zr 2.99", "guest_moves_Å": 1.4, "film's_largest_move_Å": 1.5, "lesser_sites_passed": 5}, {"top_eV": 1.86, "neighbours_at_the_top_Å": "O 1.74, O 1.82, O 2.27, Al 2.49", "next_site_eV": 0.52, "neighbours_there_Å": "O 1.82, O 1.92, O 2.06", "guest_moves_Å": 1.3, "film's_largest_move_Å": 1.6, "lesser_sites_passed": 1}, {"top_eV": 2.18, "neighbours_at_the_top_Å": "O 1.81, O 1.81, Al 2.95", "next_site_eV": 1.0, "neighbours_there_Å": "O 1.78, O 1.98, O 2.07, O 2.28, Al 2.62", "guest_moves_Å": 2.0, "film's_largest_move_Å": 2.3, "lesser_sites_passed": 4}, {"top_eV": 2.47, "neighbours_at_the_top_Å": "O 1.83, O 1.85, O 2.39", "next_site_eV": 1.68, "neighbours_there_Å": "O 1.80, O 1.90, O 1.96", "guest_moves_Å": 3.1, "film's_largest_move_Å": 1.4, "lesser_sites_passed": 1}, {"top_eV": 2.84, "neighbours_at_the_top_Å": "O 1.84, O 1.88, O 1.90, Al 2.62", "next_site_eV": 1.57, "guest_moves_Å": 3.7, "film's_largest_move_Å": 1.0, "lesser_sites_passed": 4}, {"top_eV": 2.8, "neighbours_at_the_top_Å": "O 1.79, O 1.80, O 1.93, Zr 2.75", "next_site_eV": 0.74, "neighbours_there_Å": "O 1.79, O 1.87, O 1.93, Zr 2.91", "guest_moves_Å": 4.4, "film's_largest_move_Å": 2.7, "lesser_sites_passed": 5}], "film's_bonds_changed_at_the_end": {"broken": {"Al–O": 8, "Zr–O": 13}, "made": {"Al–O": 10, "Zr–O": 10}}, "lasting_change_in_the_film_eV": -0.35}}}, "doubts": ["Some of these results are doubtful; see the notes after them."], "notes_on_the_results": {"doubts": ["In the single step over the highest top in cell 2, one of the film's atoms moves 2.5 Å, and the guest only 0.5 Å. That may be what frees the guest, or a lower chain may avoid it."]}, "run_times": ["further relaxations at one charge, in r²SCAN at the searches' cutoff, in our DFT code, 2 runs (111 atoms): 1,368 to 3,217 s each on 8 vCPUs (AMD EPYC, Intel Xeon).", "a stretch of the search for hops, in r²SCAN at the searches' cutoff, in our DFT code, 7 runs (111 atoms): 302 to 9,374 s each on 16 vCPUs (AMD EPYC 9755, Intel Xeon).", "searches for saddles and their ends with a learned potential, and not DFT, 6 runs (111 atoms): 389 to 935 s each on one shared H100.", "saddles from proposed paths, in r²SCAN at the searches' cutoff, in our DFT code, 2 runs (111 atoms): 3,479 to 3,705 s each on 8 vCPUs (AMD EPYC 9755, Intel Xeon).", "bands that could complete a lower chain, in r²SCAN at the searches' cutoff, in our DFT code, 3 runs (111 atoms): 36 to 81 s each on one H100.", "a stretch of the search for hops, in r²SCAN at the searches' cutoff, in our DFT code, 4 runs (111 atoms): 391 to 1,350 s each on one H100.", "single points in r²SCAN, with the search for lower states, in our DFT code, 9 runs (110 to 111 atoms): 114 to 661 s each on 8 vCPUs (AMD EPYC 9755, Intel Xeon, Intel Xeon 6975P-C).", "single points in r²SCAN, then r²SCAN+rVV10, then PBEsol, with the search for lower states, in our DFT code, 6 runs (111 atoms): 118 to 456 s each on 8 vCPUs (AMD EPYC 9755, Intel Xeon, Intel Xeon 6975P-C).", "single points in HSE06, then DD-PBE0, with the search for lower states, in our DFT code, 6 runs (111 atoms): 15 to 19 s each on one H100.", "relaxations of the film with the guest taken out, in r²SCAN at the searches' cutoff, in our DFT code, 3 runs (110 atoms): 164 to 968 s each on 4 vCPUs (AMD EPYC 9755, Intel Xeon).", "saddles from proposed paths, in r²SCAN at the searches' cutoff, in our DFT code (111 atoms): 134 s on one H100."]}